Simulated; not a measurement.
{"molecule": "SbH2(tBu)", "what": "The cross section and rate for the ionisation of (tert-butyl)dihydridoantimony by electrons, with its polarisability, in the gas", "formula": "C4H11Sb", "ligands": {"tBu": "tert-butyl"}, "about": "Each species is calculated as one molecule in vacuum, in its lowest form found. Molecules are chosen to fill series, and some have never been made.", "series": ["The ions of MH2(tBu), in the gas", "The ions of Sb(tBu)X2, in the gas", "The ions of SbH2X, in the gas", "The ions of SbH₃₋ₙ(tBu)ₙ, in the gas"], "method": {"structure": "The lowest form found of the neutral, a singlet, from starts that the learned potential OrbMol-v2 proposed. It was relaxed in ωB97X-D3(BJ), in PySCF.", "cross_section": "The binary-encounter-Bethe (BEB) model of Kim and Rudd (Phys. Rev. A 50, 3954), a formula with no fitted constant, on the binding and kinetic energies of Hartree–Fock orbitals from PySCF 2.15.1. Those are in def2-TZVP. The level with the largest share (93%) of the orbital that ωB97X-D3(BJ)'s ion lacks is moved to ωB97M-V's vertical ionisation energy, as is any that lies above that, and the others keep Hartree–Fock's energies, which are often too deep. The rates depend strongly on those levels, so they're rougher than the peak. It's the total over all the ions that a collision gives, but leaves out excitation followed by autoionisation. Orbitals of like energies are listed together. Atoms beyond Ne have that basis uncontracted, and SBKJC core potentials, after Huo and Kim (Chem. Phys. Lett. 319, 576). Ionisation from those cores is left out.", "on_G₀W₀'s_levels": "The same sum, on ωB97X-D3(BJ)'s orbitals in that basis, with their binding energies from PySCF's G₀W₀ (density-fitted, by analytic continuation), and with no level moved. Each estimates a band of the photoelectron spectrum, without spin–orbit coupling, though beyond about 20 eV a real band often breaks up into satellites. Levels that DFT puts deeper than 40 eV only keep DFT's energies, and are marked so. A level's make-up is Löwdin's, in the free atoms' orbitals.", "dipole_and_polarisability": "ωB97M-V without its VV10 term, in PySCF, with all electrons in x2c-TZVPPall and diffuse functions. The polarisability is the electronic part alone, from the dipole in small static fields."}, "checks_against_measurements": ["On 13 measured peak cross sections of main-group molecules (etchants, CO2 and halides of Si, Ga, Ge and Sn), BEB on Hartree–Fock's levels is off by a mean of 1.54 Å² (20.6%), and it misses the limits that were set beforehand (20% in values, 50% in their differences, and 85% of those with the right sign). Its mean signed error is -9.8%, and its largest is 3.71 Å². Its differences between related molecules are 38% off, and 10 of the 11 that are clearly not zero have the right sign. On those 13, BEB on G₀W₀'s levels is off by 22.7%, and misses the limits too. On 7 more (alcohols, oxides of nitrogen and C2H2), which are too few to judge, the two are off by 12.5% and 20.6%, or 16.1% and 19.5% with a rough value for SiMe4.", "The rates, and the cross sections away from the peak, aren't checked.", "On 240 measured photoelectron bands up to 20 eV, of 50 small closed-shell molecules with no metal (matched in order), G₀W₀ is off by a mean of 0.24 eV (1.6%) and at most 1.0 eV, which passes the limit of 3% that was set beforehand. On 58 measured first bands of closed shells, many with heavy atoms, G₀W₀ is off by a mean of 0.15 eV (1.3%) and at most 0.5 eV, which passes the limit of 3% that was set beforehand. Radicals' aren't checked.", "On 16 measured polarisabilities (of hydrides, halides, three metallocenes and OsO4), ωB97M-V is off by a mean of 0.31 Å³ (3.6%), which passes the limit of 6% that was set beforehand, as do its trends. It had no case like this one, so this counts as unchecked."], "vertical_ionisation_energy_eV": {"ωB97M-V": 8.66, "PBE0-D3(BJ)": 8.55, "r²SCAN-D4": 8.5, "B2GP-PLYP-D3(BJ)": 8.64, "CCSD(T)": 8.72}, "Hartree–Fock_orbitals_[binding_eV,kinetic_eV,electrons]": [[8.9, 16.2, 2, "moved to the ionisation energy"], [10.7, 21.2, 2], [12.3, 14.7, 2], [12.9, 33.7, 4], [14.1, 28.3, 2], [14.8, 26.3, 4], [16.3, 25.6, 2], [16.4, 23.5, 4], [19.1, 23.1, 2], [21.2, 22.5, 2], [25.4, 34.7, 4], [29.6, 33.9, 2], [305.5, 435.9, 8]], "BEB_cross_section_Å²": {"10 eV": 0.367, "12 eV": 1.07, "15 eV": 2.8, "20 eV": 6.48, "30 eV": 11.7, "50 eV": 15.5, "70 eV": 16.0, "100 eV": 15.2, "200 eV": 11.7, "500 eV": 6.66, "1000 eV": 3.99}, "its_peak": {"eV": 67, "Å²": 16.0}, "BEB_rate_coefficient_for_Maxwellian_electrons_m³_per_s": {"kT = 2 eV": {"value": 5.9e-16, "with_the_methods'_highest_and_lowest_ionisation_energies": [5.7e-16, 6.3e-16]}, "kT = 3 eV": {"value": 4.1e-15, "with_the_methods'_highest_and_lowest_ionisation_energies": [4e-15, 4.3e-15]}, "kT = 5 eV": {"value": 2.4e-14, "with_the_methods'_highest_and_lowest_ionisation_energies": [2.4e-14, 2.5e-14]}, "kT = 10 eV": {"value": 1.2e-13, "with_the_methods'_highest_and_lowest_ionisation_energies": [1.2e-13, 1.2e-13]}}, "on_G₀W₀'s_levels": {"G₀W₀_levels_[binding_eV,kinetic_eV,electrons,make-up]": [[8.9, 17.8, 2, "59% Sb 5p, 20% C 2p"], [10.3, 21.0, 2, "33% Sb 5p, 30% H 1s"], [11.7, 16.1, 2, "56% H 1s, 34% Sb 5p"], [12.0, 33.9, 4, "72% C 2p, 25% H 1s"], [13.3, 29.0, 2, "57% C 2p, 42% H 1s"], [13.9, 26.6, 4, "60% C 2p, 36% H 1s"], [15.2, 24.7, 6, "62% C 2p, 29% H 1s"], [17.4, 29.0, 2, "34% C 2p, 30% H 1s"], [18.8, 17.5, 2, "37% Sb 5s, 26% C 2p"], [22.4, 35.5, 4, "48% C 2s, 33% H 1s"], [25.4, 34.4, 2, "65% C 2s"], [279.6, 435.5, 8, "99% C 1s", "DFT's"]], "BEB_cross_section_Å²": {"10 eV": 0.284, "12 eV": 1.06, "15 eV": 3.23, "20 eV": 7.48, "30 eV": 13.2, "50 eV": 17.2, "70 eV": 17.6, "100 eV": 16.6, "200 eV": 12.7, "500 eV": 7.2, "1000 eV": 4.3}, "its_peak": {"eV": 65, "Å²": 17.6}, "BEB_rate_coefficient_for_Maxwellian_electrons_m³_per_s": {"kT = 2 eV": 6.1e-16, "kT = 3 eV": 4.5e-15, "kT = 5 eV": 2.7e-14, "kT = 10 eV": 1.3e-13}, "agreement": "Its first level, at 8.85 eV, is 2% above ωB97M-V's vertical ionisation energy without its spin–orbit shift. Its peak is 10% above that on Hartree–Fock's levels, and its rate at kT = 3 eV is 10% above theirs."}, "in_ωB97M-V": {"dipole_moment_D": 0.95, "mean_polarisability_Å³": 14.4}, "atoms_in_ωB97X-D3(BJ)_Å": "Sb 0.000 0.000 0.000; H -0.123 -1.531 0.742; H -1.553 -0.140 -0.691; C 2.481 -1.039 -1.332; C 1.039 -0.736 -1.754; C 1.015 0.386 -2.797; C 0.371 -1.995 -2.310; H 2.983 -0.146 -0.923; H 3.071 -1.385 -2.200; H 2.521 -1.831 -0.566; H 1.487 1.307 -2.418; H 1.566 0.078 -3.704; H -0.016 0.633 -3.103; H 0.917 -2.353 -3.203; H -0.671 -1.803 -2.608; H 0.366 -2.811 -1.570", "run_times": ["ωB97X-D3(BJ) relaxations of a neutral species, with its vibrations, and its single points in four functionals and with spin–orbit coupling, and its ions at that structure, its Hartree–Fock orbitals and its dipole in small fields, in PySCF (16 atoms): 247 s on 8 vCPUs (AMD EPYC).", "ωB97X-D3(BJ) single points of a neutral and its cation, with the neutral's Hartree–Fock orbitals and G0W0 levels, in PySCF (16 atoms): 70 s on 4 vCPUs (AMD EPYC)."]}